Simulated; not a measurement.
{"subject": "A step of wet etching: the Si–Si bond of Si(SiH₃)(OH)₂–SiH₃, attacked in water by H₂O₂, as an oxidant, with 4 further water molecules", "context": "The cluster is a free molecule that stands for one site of silicon, with no lattice to hold it. The etchant is met in peroxide baths. Clusters and etchants are crossed systematically, so this needn't be a workable etch, and one step's rate isn't a film's etch rate.", "cluster_smiles": "O[Si:1](O)([SiH3])[SiH3:2]", "etchant_smiles": "[OH:3][OH:4]", "numbered_atoms": "1 is the centre, 2 leaves it, and 3 or an atom like it attacks, and parts from 4. Protons on N, O, S and halogens are free to move, so the names are of the starting forms.", "total_charge": 0, "method": {"search": "A learned potential (OrbMol-v2), with a correction for the solvent that we fitted to DFT, searched at random for the complexes, intermediates and saddles, with protons passing directly or by way of the other molecules. It kept only paths on which the named etchant breaks the named bond, though a water may bind the centre too, and which leave the cluster's other bonds whole. So an attack by another of the molecules, on another bond or on a capping group may be faster. Most of that search ran on a quicker network that we taught to copy the potential, which then refined the lowest. All structures are closed shells, so no path by way of radicals, or of the solid's own electrons and holes, was searched.", "structures_and_vibrations": "B3LYP-D4 in PySCF, in a C-PCM continuum of water with SMD's radii (but at least 2 Å for metals), then converged the lowest candidates, followed each saddle downhill to both its ends by relaxations in short steps, and gave the vibrations, by differences of its forces. Its basis is def2-SVP on H to F, and def2-TZVP on heavier atoms without the main groups' f functions, with diffuse functions on N, chalcogens and halogens. Every structure, vibration and energy here is from DFT or beyond. ", "energies": "Final energies are single points by PySCF, in the def2-TZVPD basis with density fitting, in SMD's continuum of water at 25 °C, with SMD18's radii for Br and I and at least 2 Å for each metal. Elements past Kr have def2's scalar-relativistic core potentials, and there is no other relativity, no spin–orbit coupling and no counterpoise correction. The second continuum is C-PCM, with 1.2 times the van der Waals radii (1.32 Å for H, and at least 2.4 Å for metals) and no surface tensions. The values in a vacuum are on the same structures. There most ions with two or more negative charges don't bind their last electrons, which only the basis holds in. CCSD(T) is a composite estimate of its basis limit in a vacuum, with ωB97M-V's solvation energy added: Hartree–Fock in quadruple zeta, MP2's correlation extrapolated from triple and quadruple zeta (both by PySCF), and Psi4's DLPNO-CCSD(T) less its local MP2 in triple zeta, with its normal cut-offs, but for a tight one on pairs and looser ones on triples. The bases are jun-cc-pV(n+d)Z for H, B to F and Al to Cl, cc-pwCVnZ for the d block, and aug-cc-pwCVnZ less its highest diffuse shell for the heavier p block, with core potentials from Cu on. The d block's outer cores and the heavier p block's d shells are correlated, and other cores are frozen. On 14 small reactions of ours, the local approximation was 0.014 eV (0.6% of their mean size) from canonical CCSD(T) on average, and at most 0.04 eV (3%), and bound every complex a little too weakly.", "charges_and_bond_orders": "Charges, Wiberg's bond orders (both in intrinsic atomic orbitals) and frontier levels are ωB97M-V's in SMD. Atoms are numbered by their lines in that point's own structure, and angles are in degrees.", "free_energies": "A free energy adds to each method's energy the zero-point and thermal terms of a rigid rotor and harmonic oscillator, with Grimme's free-rotor entropy for soft modes, at 1 mol/L. Each state is the lowest arrangement that was found for it, with no symmetry number or entropy of conformers, so values are for one bond. Changes of conformer and of hydrogen bonds, the moves of protons away from an intermediate's centre or within the reactants' and products' complexes, and a metal's uptake of water are all taken to be fast.", "barriers_and_rates": "The barrier is the largest rise in free energy along the path, from the separate reactants, their complex, or any intermediate that is reached before that rise's top. B3LYP-D4, with estimated thermal terms, judges which minima off the path are so reached. But where such a minimum seemed deep enough to raise the barrier, and its way in lay within about 30 kJ/mol of that top, ωB97M-V at 25 °C settles it for all methods. Every method's barrier is along the path that is lowest by ωB97M-V, which needn't be its own lowest. Rates are Eyring's, with no tunnelling or recrossing. The continuum is that of pure water at 25 °C at every temperature, which is a rough stand-in for a hot or concentrated bath, and its own entropy is counted in the energy. Bringing molecules together costs a gas's entropy here, so a barrier from the separate reactants probably grows too fast with temperature, by roughly 15 kJ/mol in 100 K, and these rates give no reliable activation energy."}, "known_errors": "These calculations missed their check against measurements, in every method. On 31 measured rates of molecules in water, ωB97M-V's barriers are 13 kJ/mol (17%) off on average, which is over a hundredfold in rate. It orders 49 of 53 clearly different pairs of molecules' rates rightly, but its differences are about as far off as the measured ones are large. Against 19 etch rates of Si, Ge and their compounds, each taken as one site's barrier, it's 27 kJ/mol (30%) off, and orders only 16 of 21 clear pairs rightly, so it doesn't predict selectivities. Its 22 activation energies are 30 kJ/mol (51%) too low on average. No molecule tested an oxidation, fluoride's attack on Si, or any bond of Si or Ge but Si–O, and nothing tested HfO₂, ZrO₂, a low-k film or any III–V compound but AlN. For Si–Si and Si–H bonds, ωB97M-V's barriers are 4 kJ/mol (5%) off on average against five etch rates of silicon, in baths with no oxidant. In our oxidations by peroxides, ωB97M-V is on average 14 kJ/mol (about 12% of the barrier) above CCSD(T) at 100 highest saddles whose O–O is over 1.7 Å, by up to 49, but on average level with it at 292 shorter ones. So a barrier with a long O–O is probably too high, and its choice between two mechanisms with unlike O–O lengths is unreliable. The products' complex is the lowest oxidised form that was found, which may lie further steps beyond the last saddle. In our own tests, three new searches in place of the one, with an earlier and less thorough way of following them up, moved 102 barriers by 4 kJ/mol (6%) on average, 13 of them by over 10, and by at most 26. Converging and vibrating the structures again in a triple-zeta basis on every atom moved 21 smaller cases' barriers by 1.2 kJ/mol (1.4%) on average, and by at most 4. The forces leave out the grid's response. Adding it, on a finer grid, moved 34 structures' free energies by 0.3 kJ/mol on average (0.4% of a typical barrier), and by at most 3.", "separate_reactants": {"about": "The zero of every level is the cluster alone at 1 mol/L, and the etchant together with its waters at 1 mol/L, each in the continuum.", "cluster": {"centre": "Si2", "centre's_charge": 1.08, "centre's_neighbours": [{"atoms": "Si2–Si5", "group": "SiH₃, which leaves", "length_ang": 2.353, "bond_order": 0.93, "charge": 0.33}, {"atoms": "Si2–O1", "group": "OH", "length_ang": 1.664, "bond_order": 0.75, "charge": -0.91, "hydrogen_bonds_accepted": 0, "angle_from_the_leaving_atom": 111}, {"atoms": "Si2–O3", "group": "OH", "length_ang": 1.664, "bond_order": 0.75, "charge": -0.91, "hydrogen_bonds_accepted": 0, "angle_from_the_leaving_atom": 104}, {"atoms": "Si2–Si4", "group": "SiH₃", "length_ang": 2.353, "bond_order": 0.93, "charge": 0.33, "angle_from_the_leaving_atom": 115}], "highest_filled_eV": -9.265, "lowest_empty_eV": 0.773}, "etchant_with_its_waters": {"molecules": "H₂O₂ + 4 H₂O", "highest_filled_eV": -10.653}}, "mechanism": "oxidation in several steps", "lowest_path_found": [{"point": "the reactants' complex", "molecules": "Si₃H₈O₂ + H₂O₂ + 4 H₂O", "free_energy_at_25_C_kJ_per_mol": {"ωB97M-V": 17.9, "PBE0-D3(BJ)": 10.2, "r²SCAN-D4": 10.5, "LC-ωPBE-D3(BJ)": 16.7, "ωB97M-V in C-PCM": 16.8}, "energy_without_thermal_terms_by_ωB97M-V_kJ_per_mol": -41.4, "centre": "Si2", "centre's_charge": 1.05, "centre's_neighbours": [{"atoms": "Si2–Si5", "group": "SiH₃, which leaves", "length_ang": 2.354, "bond_order": 0.94, "charge": 0.34}, {"atoms": "Si2–O1", "group": "OH", "length_ang": 1.66, "bond_order": 0.76, "charge": -0.9, "hydrogen_bonds_accepted": 1, "angle_from_the_leaving_atom": 105}, {"atoms": "Si2–O3", "group": "OH", "length_ang": 1.666, "bond_order": 0.74, "charge": -0.89, "hydrogen_bonds_accepted": 1, "angle_from_the_leaving_atom": 110}, {"atoms": "Si2–Si4", "group": "SiH₃", "length_ang": 2.356, "bond_order": 0.94, "charge": 0.34, "angle_from_the_leaving_atom": 115}]}, {"point": "saddle 1", "what": "Between the two ends of its descents, Si2–O7 forms and H23 moves from O7 to O8.", "unstable_mode_per_cm": "460i", "that_mode_mostly_changes": ["O7–H23", "O8–H23"], "free_energy_at_25_C_kJ_per_mol": {"ωB97M-V": 66.7, "PBE0-D3(BJ)": 63.6, "r²SCAN-D4": 52.2, "LC-ωPBE-D3(BJ)": 68.9, "ωB97M-V in C-PCM": 71.1}, "energy_without_thermal_terms_by_ωB97M-V_kJ_per_mol": 6.9, "note": "By ωB97M-V, with the thermal terms, it lies under a neighbouring minimum, and so is no barrier from that side.", "centre": "Si2", "centre's_charge": 1.08, "centre's_neighbours": [{"atoms": "Si2–Si5", "group": "SiH₃, which leaves", "length_ang": 2.364, "bond_order": 0.89, "charge": 0.3}, {"atoms": "Si2–O1", "group": "OH", "length_ang": 1.754, "bond_order": 0.57, "charge": -0.96, "hydrogen_bonds_accepted": 0, "angle_from_the_leaving_atom": 95}, {"atoms": "Si2–O3", "group": "OH", "length_ang": 1.717, "bond_order": 0.65, "charge": -0.84, "hydrogen_bonds_accepted": 2, "angle_from_the_leaving_atom": 117}, {"atoms": "Si2–Si4", "group": "SiH₃", "length_ang": 2.364, "bond_order": 0.91, "charge": 0.32, "angle_from_the_leaving_atom": 122}, {"atoms": "Si2–O7", "group": "O(O)", "length_ang": 1.989, "bond_order": 0.37, "charge": -0.46, "hydrogen_bonds_accepted": 1, "angle_from_the_leaving_atom": 85}], "other_changing_bonds": [{"atoms": "O7–H23", "length_ang": 1.258, "bond_order": 0.38}, {"atoms": "O8–H23", "length_ang": 1.169, "bond_order": 0.46}]}, {"point": "intermediate 1", "what": "an adduct", "molecules": "Si₃H₉O₄⁻ + H₃O⁺ + 3 H₂O", "free_energy_at_25_C_kJ_per_mol": {"ωB97M-V": 72.5, "PBE0-D3(BJ)": 70.5, "r²SCAN-D4": 58.9, "LC-ωPBE-D3(BJ)": 76.5, "ωB97M-V in C-PCM": 79.2}, "energy_without_thermal_terms_by_ωB97M-V_kJ_per_mol": 4.9, "centre": "Si2", "centre's_charge": 1.08, "centre's_neighbours": [{"atoms": "Si2–Si5", "group": "SiH₃, which leaves", "length_ang": 2.37, "bond_order": 0.88, "charge": 0.29}, {"atoms": "Si2–O1", "group": "OH", "length_ang": 1.761, "bond_order": 0.58, "charge": -0.95, "hydrogen_bonds_accepted": 0, "angle_from_the_leaving_atom": 94}, {"atoms": "Si2–O3", "group": "OH", "length_ang": 1.733, "bond_order": 0.63, "charge": -0.84, "hydrogen_bonds_accepted": 2, "angle_from_the_leaving_atom": 117}, {"atoms": "Si2–Si4", "group": "SiH₃", "length_ang": 2.365, "bond_order": 0.91, "charge": 0.32, "angle_from_the_leaving_atom": 124}, {"atoms": "Si2–O7", "group": "O(O)", "length_ang": 1.909, "bond_order": 0.43, "charge": -0.51, "hydrogen_bonds_accepted": 1, "angle_from_the_leaving_atom": 84}]}, {"point": "saddle 2", "what": "Between the two ends of its descents, Si5–O6 forms, Si2–Si5 breaks, O6–O7 breaks and H12 moves from O1 to O7.", "unstable_mode_per_cm": "396i", "that_mode_mostly_changes": ["O6–O7", "Si5–O6"], "free_energy_at_25_C_kJ_per_mol": {"ωB97M-V": 89.3, "PBE0-D3(BJ)": 75.5, "r²SCAN-D4": 43.0, "LC-ωPBE-D3(BJ)": 108.8, "ωB97M-V in C-PCM": 94.7}, "energy_without_thermal_terms_by_ωB97M-V_kJ_per_mol": 32.7, "centre": "Si2", "centre's_charge": 1.25, "centre's_neighbours": [{"atoms": "Si2–Si5", "group": "SiH₃, which leaves", "length_ang": 2.45, "bond_order": 0.7, "charge": 0.28}, {"atoms": "Si2–O1", "group": "OH", "length_ang": 1.684, "bond_order": 0.7, "charge": -0.91, "hydrogen_bonds_accepted": 0, "angle_from_the_leaving_atom": 127}, {"atoms": "Si2–O3", "group": "OH", "length_ang": 1.71, "bond_order": 0.63, "charge": -0.85, "hydrogen_bonds_accepted": 1, "angle_from_the_leaving_atom": 120}, {"atoms": "Si2–Si4", "group": "SiH₃", "length_ang": 2.426, "bond_order": 0.79, "charge": 0.21, "angle_from_the_leaving_atom": 90}, {"atoms": "Si2–O6", "group": "O(O)", "length_ang": 1.763, "bond_order": 0.54, "charge": -0.56, "hydrogen_bonds_accepted": 1, "angle_from_the_leaving_atom": 72}], "other_changing_bonds": [{"atoms": "Si5–O6", "length_ang": 2.534, "bond_order": 0.15}, {"atoms": "O6–O7", "length_ang": 1.608, "bond_order": 0.81}]}, {"point": "the products' complex", "molecules": "Si₃H₈O₃ + 5 H₂O", "free_energy_at_25_C_kJ_per_mol": {"ωB97M-V": -534.8, "PBE0-D3(BJ)": -514.8, "r²SCAN-D4": -528.2, "LC-ωPBE-D3(BJ)": -526.2, "ωB97M-V in C-PCM": -539.7}, "energy_without_thermal_terms_by_ωB97M-V_kJ_per_mol": -589.6, "centre": "Si2", "centre's_charge": 1.53, "centre's_neighbours": [{"atoms": "Si2–Si5", "group": "SiH₃(O), which leaves", "length_ang": 3.181, "bond_order": 0, "charge": 1.04}, {"atoms": "Si2–O1", "group": "OH", "length_ang": 1.65, "bond_order": 0.73, "charge": -0.91, "hydrogen_bonds_accepted": 1}, {"atoms": "Si2–O3", "group": "OH", "length_ang": 1.641, "bond_order": 0.77, "charge": -0.91, "hydrogen_bonds_accepted": 1}, {"atoms": "Si2–Si4", "group": "SiH₃", "length_ang": 2.339, "bond_order": 0.91, "charge": 0.31}, {"atoms": "Si2–O6", "group": "O(Si)", "length_ang": 1.632, "bond_order": 0.73, "charge": -1.01, "hydrogen_bonds_accepted": 0}]}], "barrier": {"at_25_C_kJ_per_mol": {"ωB97M-V": 89.3, "PBE0-D3(BJ)": 75.5, "r²SCAN-D4": 58.9, "LC-ωPBE-D3(BJ)": 108.8, "ωB97M-V in C-PCM": 94.7}, "range_over_the_methods_kJ_per_mol": 49.9, "that_range_as_percent_of_ωB97M-V's_barrier": 56, "by_ωB97M-V_it_runs": "from the separate reactants to saddle 2", "its_parts_by_ωB97M-V_kJ_per_mol": {"energy_in_a_vacuum": 36.5, "the_continuum": -3.8, "zero_point_energy": 0.8, "thermal_enthalpy": -2.1, "minus_T_times_entropy": 57.9}, "the_same_rise_by_the_structures'_B3LYP-D4_kJ_per_mol": 81.0}, "rates": [{"celsius": 25, "barrier_by_ωB97M-V_kJ_per_mol": 89.3, "log10_of_the_rate_per_second_with_1_mol_per_L_of_etchant": {"ωB97M-V": -2.9, "PBE0-D3(BJ)": -0.4, "r²SCAN-D4": 2.5, "LC-ωPBE-D3(BJ)": -6.3, "ωB97M-V in C-PCM": -3.8}, "log10_of_the_dilute_rate_constant_from_the_separate_reactants_by_ωB97M-V_L_per_mol_s": -2.9}, {"celsius": 80, "barrier_by_ωB97M-V_kJ_per_mol": 100.4, "log10_of_the_rate_per_second_with_1_mol_per_L_of_etchant": {"ωB97M-V": -2.0, "PBE0-D3(BJ)": 0.1, "r²SCAN-D4": 2.5, "LC-ωPBE-D3(BJ)": -4.9, "ωB97M-V in C-PCM": -2.8}}], "another_path": {"mechanism": "oxidation in several steps", "points": ["the reactants' complex", "saddle 1", "intermediate 1", {"point": "saddle 3", "what": "Between the two ends of its descents, H27 moves from O10 to O1.", "unstable_mode_per_cm": "508i", "that_mode_mostly_changes": ["O10–H27", "O1–H27"], "free_energy_at_25_C_kJ_per_mol": {"ωB97M-V": 67.7, "PBE0-D3(BJ)": 66.5, "r²SCAN-D4": 55.4, "LC-ωPBE-D3(BJ)": 70.9, "ωB97M-V in C-PCM": 73.3}, "energy_without_thermal_terms_by_ωB97M-V_kJ_per_mol": 16.3, "note": "By ωB97M-V, with the thermal terms, it lies under a neighbouring minimum, and so is no barrier from that side.", "centre": "Si2", "centre's_charge": 1.1, "centre's_neighbours": [{"atoms": "Si2–Si5", "group": "SiH₃, which leaves", "length_ang": 2.365, "bond_order": 0.9, "charge": 0.3}, {"atoms": "Si2–O1", "group": "OH₂", "length_ang": 1.767, "bond_order": 0.56, "charge": -0.76, "hydrogen_bonds_accepted": 0, "angle_from_the_leaving_atom": 115}, {"atoms": "Si2–O3", "group": "OH", "length_ang": 1.782, "bond_order": 0.54, "charge": -0.9, "hydrogen_bonds_accepted": 1, "angle_from_the_leaving_atom": 91}, {"atoms": "Si2–Si4", "group": "SiH₃", "length_ang": 2.372, "bond_order": 0.88, "charge": 0.31, "angle_from_the_leaving_atom": 127}, {"atoms": "Si2–O6", "group": "O(O)", "length_ang": 1.811, "bond_order": 0.53, "charge": -0.58, "hydrogen_bonds_accepted": 0, "angle_from_the_leaving_atom": 93}], "other_changing_bonds": [{"atoms": "O1–H27", "length_ang": 1.175, "bond_order": 0.45}, {"atoms": "O10–H27", "length_ang": 1.246, "bond_order": 0.39}]}, {"point": "intermediate 2", "what": "an adduct", "molecules": "Si₃H₁₀O₄ + 4 H₂O", "free_energy_at_25_C_kJ_per_mol": {"ωB97M-V": 45.3, "PBE0-D3(BJ)": 47.5, "r²SCAN-D4": 40.6, "LC-ωPBE-D3(BJ)": 48.4, "ωB97M-V in C-PCM": 48.1}, "energy_without_thermal_terms_by_ωB97M-V_kJ_per_mol": -13.3, "centre": "Si2", "centre's_charge": 1.04, "centre's_neighbours": [{"atoms": "Si2–Si5", "group": "SiH₃, which leaves", "length_ang": 2.361, "bond_order": 0.91, "charge": 0.34}, {"atoms": "Si2–O1", "group": "OH", "length_ang": 1.709, "bond_order": 0.66, "charge": -0.84, "hydrogen_bonds_accepted": 2, "angle_from_the_leaving_atom": 121}, {"atoms": "Si2–O3", "group": "OH₂", "length_ang": 2.004, "bond_order": 0.35, "charge": -0.74, "hydrogen_bonds_accepted": 0, "angle_from_the_leaving_atom": 86}, {"atoms": "Si2–Si4", "group": "SiH₃", "length_ang": 2.36, "bond_order": 0.92, "charge": 0.32, "angle_from_the_leaving_atom": 122}, {"atoms": "Si2–O6", "group": "O(O)", "length_ang": 1.78, "bond_order": 0.56, "charge": -0.57, "hydrogen_bonds_accepted": 0, "angle_from_the_leaving_atom": 88}], "imaginary_modes_counted_as_real_per_cm": ["7i"]}, {"point": "saddle 4", "what": "Between the two ends of its descents, Si5–O6 forms, Si2–Si5 breaks, O6–O7 breaks and H12 moves from O1 to O7.", "unstable_mode_per_cm": "513i", "that_mode_mostly_changes": ["O6–O7", "Si5–O6"], "free_energy_at_25_C_kJ_per_mol": {"ωB97M-V": 104.2, "PBE0-D3(BJ)": 85.2, "r²SCAN-D4": 50.8, "LC-ωPBE-D3(BJ)": 124.0, "ωB97M-V in C-PCM": 106.7}, "energy_without_thermal_terms_by_ωB97M-V_kJ_per_mol": 49.4, "centre": "Si2", "centre's_charge": 1.18, "centre's_neighbours": [{"atoms": "Si2–Si5", "group": "SiH₃(O), which leaves", "length_ang": 2.484, "bond_order": 0.64, "charge": 0.38}, {"atoms": "Si2–O1", "group": "OH", "length_ang": 1.709, "bond_order": 0.64, "charge": -0.85, "hydrogen_bonds_accepted": 2, "angle_from_the_leaving_atom": 140}, {"atoms": "Si2–O3", "group": "OH₂", "length_ang": 1.824, "bond_order": 0.48, "charge": -0.73, "hydrogen_bonds_accepted": 0, "angle_from_the_leaving_atom": 90}, {"atoms": "Si2–Si4", "group": "SiH₃", "length_ang": 2.345, "bond_order": 0.91, "charge": 0.31, "angle_from_the_leaving_atom": 109}, {"atoms": "Si2–O6", "group": "O(O)(Si)", "length_ang": 1.707, "bond_order": 0.67, "charge": -0.6, "hydrogen_bonds_accepted": 0, "angle_from_the_leaving_atom": 65}], "other_changing_bonds": [{"atoms": "Si5–O6", "length_ang": 2.357, "bond_order": 0.23}, {"atoms": "O6–O7", "length_ang": 1.695, "bond_order": 0.71}]}, "the products' complex"], "barrier_at_25_C_kJ_per_mol": {"ωB97M-V": 104.2, "PBE0-D3(BJ)": 85.2, "r²SCAN-D4": 58.9, "LC-ωPBE-D3(BJ)": 124.0, "ωB97M-V in C-PCM": 106.7}}, "net_reaction": {"about": "That bond's reaction with the neutral reagent, between separate molecules in the continuum with no explicit water, each at 1 mol/L but for water, which is pure. The path's own products may differ from these, as by taking up water. Against eight measured equilibria, ωB97M-V's net reactions are 28 kJ/mol (109%) too favourable for the four in which HF replaces a borate's OH, and 6 (47%) off on average for the rest.", "smiles": "OO + O[Si](O)([SiH3])[SiH3] >> O + O[Si](O)([SiH3])O[SiH3]", "free_energy_at_25_C_kJ_per_mol": {"ωB97M-V": -546.1, "PBE0-D3(BJ)": -519.1, "r²SCAN-D4": -534.9, "LC-ωPBE-D3(BJ)": -534.3, "CCSD(T)": -556.0, "ωB97M-V in C-PCM": -548.6}, "energy_without_thermal_terms_by_ωB97M-V_kJ_per_mol": -561.4}, "starts_in_the_search": 8401, "series": ["Si–SiH₃, with OH or SiH₃ on the centre, in which what changes is the number of SiH₃ groups on the centre", "Si(SiH₃)–SiH₃, with H or OH on the centre, in which what changes is the number of OH groups on the centre", "Si(SiH₃)–SiH₃, with OH or F on the centre, in which what changes is the number of F groups on the centre", "M(OH)₂ with two M′H₃ groups, one of which leaves, in which what changes is the elements M and M′", "Si(SiH₃)(OH)₂–SiH₃ with each etchant"], "structures_ang": {"the separate cluster": ["O -1.272 -1.494 0.429", "Si -0.250 -0.180 0.429", "O -0.117 0.490 1.946", "Si -1.259 1.321 -1.077", "Si 1.951 -0.820 -0.104", "H -1.014 -2.288 0.924", "H -0.899 0.903 2.347", "H -2.605 1.724 -0.587", "H -0.422 2.542 -1.217", "H -1.409 0.693 -2.417", "H 2.867 0.349 -0.034", "H 1.998 -1.378 -1.482", "H 2.433 -1.861 0.844"], "the reactants' complex": ["O 0.780 0.025 1.476", "Si -0.155 1.237 0.833", "O -1.025 0.672 -0.472", "Si 1.184 2.975 -0.023", "Si -1.611 1.867 2.571", "O -2.062 -1.825 -0.098", "O -1.586 -2.821 -1.022", "O 0.746 -1.882 -2.055", "O -0.690 -2.225 2.152", "O 0.068 0.565 -2.977", "O 2.549 -1.080 -0.154", "H 1.496 -0.363 0.888", "H -1.457 -0.219 -0.385", "H 0.362 3.960 -0.775", "H 1.865 3.685 1.093", "H 2.223 2.427 -0.937", "H -0.852 2.364 3.750", "H -2.440 0.707 2.998", "H -2.522 2.950 2.111", "H -1.600 -2.068 0.759", "H -0.737 -2.437 -1.376", "H 1.076 -2.493 -2.731", "H 0.528 -1.038 -2.531", "H -0.074 -1.468 2.008", "H -0.131 -3.016 2.135", "H -0.408 0.713 -2.125", "H -0.616 0.605 -3.663", "H 1.960 -1.397 -0.884", "H 3.132 -0.423 -0.566"], "saddle 1": ["O -2.182 1.868 -1.214", "Si -0.652 1.305 -0.567", "O -1.409 -0.123 0.014", "Si -0.304 3.123 0.903", "Si 0.410 1.155 -2.674", "O 1.257 0.656 1.565", "O 1.045 0.541 0.135", "O 1.755 -1.716 -0.402", "O -0.552 -1.273 2.304", "O -0.603 -2.407 -1.366", "O 1.631 -2.890 1.958", "H -2.189 2.783 -1.530", "H -1.024 -0.948 1.496", "H -1.022 4.317 0.364", "H -0.884 2.878 2.254", "H 1.116 3.532 1.080", "H 0.527 2.532 -3.239", "H 1.769 0.549 -2.719", "H -0.452 0.381 -3.614", "H 0.651 -0.030 1.948", "H 1.792 -2.210 0.475", "H 0.945 -2.083 -0.868", "H 1.437 -0.619 -0.152", "H -1.132 -1.086 3.057", "H -1.007 -1.623 -0.925", "H -2.374 -0.070 -0.079", "H -0.752 -2.272 -2.315", "H 0.789 -2.439 2.203", "H 1.414 -3.833 1.908"], "intermediate 1": ["O -2.114 2.010 -1.208", "Si -0.627 1.334 -0.551", "O -1.393 -0.103 0.043", "Si -0.392 3.165 0.927", "Si 0.426 1.184 -2.669", "O 1.261 0.775 1.521", "O 1.030 0.634 0.088", "O 1.744 -1.718 -0.414", "O -0.483 -1.217 2.326", "O -0.593 -2.384 -1.292", "O 1.697 -2.790 1.932", "H -2.541 1.498 -1.913", "H -0.967 -0.898 1.522", "H -1.181 4.339 0.448", "H -0.908 2.873 2.297", "H 1.009 3.647 1.076", "H 0.911 2.539 -3.067", "H 1.592 0.264 -2.791", "H -0.563 0.772 -3.709", "H 0.699 0.063 1.917", "H 1.799 -2.184 0.494", "H 0.897 -2.079 -0.851", "H 1.494 -0.709 -0.216", "H -1.049 -1.022 3.087", "H -1.004 -1.590 -0.869", "H -2.360 -0.036 -0.002", "H -0.742 -2.278 -2.244", "H 1.501 -3.740 1.911", "H 0.857 -2.349 2.207"], "saddle 2": ["O 1.143 -1.721 1.444", "Si -0.294 -1.175 0.756", "O -0.127 -0.806 -0.905", "Si -1.127 -3.443 0.541", "Si -2.341 -0.530 1.939", "O -0.124 0.502 1.272", "O 1.299 1.211 1.034", "O 3.107 0.478 -0.891", "O -1.222 2.677 0.034", "O 1.947 2.156 -2.658", "O -0.432 1.448 -2.072", "H 1.753 -1.018 1.721", "H -0.082 -1.551 -1.523", "H -1.563 -3.979 1.867", "H -0.149 -4.443 0.004", "H -2.329 -3.538 -0.343", "H -2.886 0.856 1.888", "H -2.138 -0.866 3.379", "H -3.443 -1.421 1.462", "H -2.188 2.717 0.116", "H 1.565 1.338 1.961", "H 2.476 1.550 -2.069", "H 2.496 0.656 -0.135", "H -0.778 2.040 -1.309", "H -0.938 1.916 0.600", "H 3.985 0.734 -0.571", "H 2.186 1.915 -3.566", "H -0.312 0.526 -1.638", "H 0.513 1.771 -2.339"], "the products' complex": ["O 1.008 -0.176 0.866", "Si -0.603 -0.484 0.686", "O -1.409 0.835 0.135", "Si -1.589 -1.092 2.718", "Si -0.145 -3.079 -1.095", "O -0.692 -1.683 -0.418", "O 0.912 0.028 -3.383", "O -0.901 3.094 1.693", "O -1.005 1.640 -2.343", "O 1.532 2.000 2.327", "O 2.631 -0.515 -1.329", "H 1.269 0.620 1.412", "H -1.270 1.140 -0.814", "H -3.031 -1.407 2.535", "H -1.470 0.016 3.702", "H -0.912 -2.293 3.277", "H 1.159 -3.462 -0.504", "H -1.138 -4.152 -0.848", "H 0.007 -2.873 -2.555", "H 2.109 -0.361 -0.506", "H 0.552 -0.829 -3.657", "H -1.523 3.119 2.437", "H -1.194 2.335 1.139", "H -1.801 1.542 -2.888", "H -0.329 1.038 -2.754", "H 0.693 2.500 2.159", "H 2.238 2.553 1.959", "H 1.549 -0.185 -2.653", "H 3.353 0.130 -1.298"], "saddle 3": ["O 1.165 0.037 0.289", "Si 0.116 1.206 -0.521", "O -0.338 1.883 1.063", "Si 1.043 3.272 -1.229", "Si -2.101 0.460 -0.872", "O 0.669 0.625 -2.145", "O 0.179 -0.717 -2.492", "O 2.399 -1.819 -1.249", "O -1.515 0.422 2.982", "O 0.343 -1.288 2.139", "O -0.658 -3.310 0.688", "H 1.689 -0.587 -0.277", "H 0.386 2.298 1.559", "H -0.062 4.187 -1.642", "H 1.733 3.949 -0.090", "H 2.010 3.237 -2.362", "H -2.528 0.534 -2.297", "H -3.093 1.259 -0.095", "H -2.299 -0.954 -0.434", "H -1.185 1.032 2.266", "H 0.932 -1.280 -2.204", "H 2.425 -2.707 -0.856", "H 3.287 -1.666 -1.609", "H -2.432 0.214 2.744", "H -0.411 -0.765 2.538", "H -0.067 -2.074 1.682", "H 0.775 -0.578 1.211", "H -1.187 -3.979 1.150", "H -1.277 -2.893 0.067"], "intermediate 2": ["O 0.573 -1.141 0.284", "Si -0.199 -0.414 -1.057", "O -0.877 0.961 0.232", "Si 1.034 1.286 -2.133", "Si -2.470 -0.834 -1.547", "O 0.222 -1.706 -2.207", "O 1.675 -1.794 -2.385", "O 2.535 0.301 1.639", "O 0.945 2.488 1.374", "O -0.502 -1.695 2.777", "O -2.349 0.235 2.305", "H 1.000 -1.981 0.052", "H -0.203 1.588 0.638", "H 2.406 1.423 -1.570", "H 1.169 0.999 -3.587", "H 0.380 2.618 -2.005", "H -2.696 -2.092 -2.307", "H -2.994 0.291 -2.372", "H -3.293 -0.895 -0.308", "H 1.343 3.183 0.828", "H 1.760 -1.703 -3.350", "H 3.334 0.305 1.091", "H 1.891 -0.256 1.144", "H 1.650 1.800 1.492", "H -0.072 -1.500 1.912", "H -1.768 -0.511 2.604", "H 0.153 -1.443 3.446", "H -3.175 -0.184 2.017", "H -1.470 0.672 0.993"], "saddle 4": ["O 0.859 -0.893 0.402", "Si -0.107 -0.246 -0.851", "O -0.761 1.031 0.275", "Si 1.200 1.112 -2.245", "Si -2.356 -0.532 -1.864", "O -0.343 -1.738 -1.647", "O 0.983 -2.794 -1.633", "O 2.711 0.598 1.780", "O 0.860 2.538 1.536", "O -0.452 -1.493 2.794", "O -2.412 0.211 2.045", "H 1.261 -1.723 0.074", "H -1.475 0.742 0.958", "H 1.970 2.133 -1.482", "H 2.170 0.278 -3.008", "H 0.346 1.829 -3.231", "H -3.179 -1.604 -1.244", "H -2.351 -0.727 -3.337", "H -3.089 0.750 -1.622", "H 1.649 1.943 1.659", "H 1.404 -2.502 -2.460", "H 3.506 0.704 1.236", "H 2.120 0.001 1.261", "H 1.167 3.265 0.972", "H -0.638 -2.444 2.809", "H -1.827 -0.505 2.412", "H 0.066 -1.345 1.968", "H -3.184 -0.243 1.672", "H -0.097 1.653 0.772"]}, "run_times": ["search by a learned potential (OrbMol-v2) plus a model of solvation (29 atoms): 640 s on 32 vCPUs (AMD EPYC).", "convergence of saddles, with the descents to their ends, by B3LYP-D4 in C-PCM water, in PySCF, 4 runs (29 atoms): 561 to 1,250 s each on 8 vCPUs (AMD EPYC, Intel Xeon).", "relaxation of the lowest candidates by B3LYP-D4 in C-PCM water, in PySCF, 4 runs (29 atoms): 427 to 690 s each on 8 vCPUs (AMD EPYC, Intel Xeon).", "vibrations by B3LYP-D4 in C-PCM water, in PySCF, 8 runs (29 atoms): 541 to 893 s each on 32 vCPUs (AMD EPYC, Intel Xeon).", "search by a learned potential (OrbMol-v2) plus a model of solvation, 3 runs (13 to 16 atoms): 25 to 387 s each on 16 vCPUs (AMD EPYC).", "relaxation of the lowest candidates by B3LYP-D4 in C-PCM water, in PySCF, 5 runs (3 to 16 atoms): 17 to 161 s each on 4 vCPUs (AMD EPYC).", "vibrations by B3LYP-D4 in C-PCM water, in PySCF, 4 runs (3 to 16 atoms): 7 to 370 s each on 4 vCPUs (AMD EPYC).", "search by a learned potential (OrbMol-v2) plus a model of solvation, 2 runs (3 to 4 atoms): 10 to 60 s each on 4 vCPUs (AMD EPYC).", "vibrations by B3LYP-D4 in C-PCM water, in PySCF (14 atoms): 86 s on 16 vCPUs (AMD EPYC).", "def2-TZVPD single points in PySCF, in four functionals in SMD water, and in ωB97M-V also in C-PCM and a vacuum, 13 runs (3 to 29 atoms): 18 to 1,925 s each on 4 vCPUs (AMD EPYC, Intel Xeon)."]}